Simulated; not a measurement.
{"formula": "LaAgO2", "space_group": "P6_3/mmc", "property": "band gap", "method": {"name": "HSE06, without phonons or spin–orbit coupling, but for the values that name the coupling", "program": "dft"}, "structure": {"cell": {"a": 3.82, "c": 12.306}, "sites": [["Ag", "2c", "1/3", "2/3", 0.25], ["La", "2a", 0, 0, 0], ["O", "4f", "1/3", "2/3", 0.0843]], "relaxed_in": "r²SCAN", "starting_structure": "a calculated one from the Materials Project"}, "values": {"band_gap_eV": 4.24, "gap_type": "indirect", "valence_top_at": "H", "conduction_bottom_at": "Γ", "least_direct_gap_eV": 4.3, "least_direct_gap_at": "M", "band_gap_with_spin_orbit_eV": 4.16}, "ground_state": {"method": "r²SCAN", "program": "dft", "energy_above_hull_meV_per_atom": 23, "band_gap_eV": 3.31, "magnetic_order": "none"}, "notes_on_the_results": {"notes": ["The gap with spin–orbit coupling is HSE06's, less the 0.08 eV that the coupling takes from the gap in r²SCAN on this structure."], "on_the_method": {"known_error": "In our tests on crystals other than halides to which it gave 4 to 6 eV, HSE06 missed 14 measured band gaps by 0.4 eV on average, nearly always too narrow, and 28 edges of absorption by as much, either way."}}, "run_times": {"this_property": ["HSE06 single point with band energies (8 atoms, 50 k-points, bands at 5 k-points): 13 s on 16 vCPUs (AMD EPYC).", "r²SCAN+SOC single point with band energies (8 atoms, 72 k-points, with a search for the band edges over many further k-points): 6 s on 16 vCPUs (AMD EPYC).", "Together these used 5.1 vCPU-minutes.", "Of these, the runs added for a study of the band edges with spin–orbit coupling (methods run: r²SCAN+SOC) used 96 vCPU-seconds.", "A calculation may also rest on runs that weren't added for it."]}}